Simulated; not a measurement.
{"material": "amorphous SiO₂/largely crystalline HfO₂ with an oxide layer of 75% Be and 25% Ta", "family": "dipole layers between amorphous silica and largely crystalline hafnia", "design": {"dopant": "Be", "codopant": "Ta", "share": 25}, "added_cations_1e14_per_cm2": {"Be": 5.44, "Ta": 1.81}, "method": "Learned potentials made this structure. NEP89 quenched the two films, and PET-MAD relaxed them, and then, with every mass set to 25 u, melted the middle of the stack at 5000 K, held it at 3200 K for 4.5 ps, cooled it to 1400 K in 9 ps and then to 100 K, and relaxed it. r²SCAN at 500 eV (PAW, Γ point, dipole correction) then relaxed it for up to 12 steps, towards 0.12 eV/Å. Atoms tagged 0 stayed where the potentials put them, and those tagged 2 moved as one body. The undoped stacks' and crystalline oxides' values were calculated beforehand in the DFT code, with the same PAW files. A threshold shift is the vacuum step of a blank, which is the same stack with a layer of HfO₂, less this stack's.", "check_against_measurements": "This method missed its check: for six elements, differences between mean shifts were 0.32 V off, where 0.25 was allowed and predicting no change gives 0.44. That supports a large change's direction, and not its size. The other quantities are unchecked. No measured shift was compared for Be.", "limits": "There is no silicon channel, gate metal or fixed charge, and the layer was put at the interface by hand. The potentials have no explicit long-range electrostatics. PET-MAD's energies favour large dipoles more than r²SCAN's do, so it probably exaggerates differences between layers. The slab's free faces can set its gap. The melt's height is fixed by an assumed volume for each oxide, which the added thickness mostly repeats.", "note": "This is one small glass. Its step scatters from glass to glass by 0.6 to 1.2 V, depending on the layer, so only the mean of many is a prediction. A state's shares are as the DFT code divides it among the atoms, and another division would give other shares.", "zero_of_the_shifts": "The blank only adds HfO₂ to HfO₂, which should shift nothing, yet its vacuum step lies 0.26 ± 0.05 V from that of the stack with no layer, for an unknown cause. So the zero of these shifts is unsure by about that much, and those from the blank were mostly more negative than the measured ones.", "threshold_shift_of_all_cells_V": {"mean": 0.172, "standard_error": 0.075, "cells": 128, "mean_from_the_stack_with_no_layer": 0.437}, "r2SCAN": {"vacuum_step_hafnia_less_silica_eV": -1.686, "slab_gap_eV": 4.177, "highest_filled_state_shares": {"Si": 0.02, "O": 0.96, "Hf": 0.01, "Be": 0.01, "Ta": 0.0}, "lowest_empty_state_shares": {"Si": 0.0, "O": 0.34, "Hf": 0.11, "Be": 0.0, "Ta": 0.54}, "threshold_shift_V": 0.267, "largest_force_left_eV_per_angstrom": 0.105, "dopants": {"Be": {"effective_coordination_number": 3.42, "oxygen_bond_angstrom": 1.589, "share_of_its_oxygens_on_Si": 0.35, "share_of_its_oxygens_on_Hf": 0.71}, "Ta": {"effective_coordination_number": 5.41, "oxygen_bond_angstrom": 1.969, "share_of_its_oxygens_on_Si": 0.09, "share_of_its_oxygens_on_Hf": 0.91}}, "Si_O_Si_bridges": 41, "oxygens_on_one_Si": 14, "O_O_bonds": 0}, "structure_from_the_learned_potentials": {"cell_angstrom": [10.5, 10.5, 28.0], "elements": "Si O O Si Si Si Si O O Si Si O Si O O O O O O Si O O Si O O O O Si O Si O Si O O O O O O Si O O O Si O Si O Si Si O Si O Si Si O O Si O O O O O O O Si O Si O O O O O O O O O Hf Hf Hf O O O Hf O Hf O Hf O Hf Hf Hf O O O Hf O O Hf Hf O O Hf Hf O O O Hf O O Hf O O Hf O O O O O Hf Hf O O Hf O O Hf O O Hf Hf O O O O O O O O O O O Hf O O O Be O O Be O Be Be O Be O O O O O Be Ta O O Ta", "tags": "0001100000110101011101100110010111110111010011111000110111100100101010101212122222122221221121121121212111221112112121221122122221112112112111221111111111111111111", "positions_angstrom": [[0.76, 0.581, 5.948], [4.452, 4.374, 8.114], [8.65, 3.185, 6.837], [4.078, 2.335, 11.242], [8.964, 5.551, 10.053], [4.683, 7.5, 6.647], [5.706, 1.906, 6.04], [0.191, 9.733, 6.654], [2.17, 0.05, 5.295], [8.631, 1.666, 6.248], [6.789, 8.071, 13.167], [4.495, 7.599, 10.415], [9.533, 9.768, 7.797], [9.777, 2.884, 13.11], [4.379, 6.017, 6.034], [8.673, 4.747, 11.45], [1.183, 1.844, 6.873], [0.498, 0.936, 11.498], [7.794, 6.921, 12.792], [8.292, 0.066, 13.083], [5.341, 3.475, 5.775], [5.432, 9.937, 9.465], [6.308, 2.46, 13.51], [3.704, 10.429, 7.55], [3.813, 7.754, 8.003], [3.892, 9.745, 11.685], [10.195, 6.58, 10.259], [9.352, 4.511, 7.44], [2.787, 3.875, 6.137], [8.778, 4.137, 12.975], [4.206, 8.718, 5.657], [6.186, 5.192, 17.911], [10.109, 10.054, 9.286], [3.925, 5.054, 14.422], [7.168, 1.123, 13.387], [6.288, 8.843, 11.83], [7.197, 1.58, 5.497], [7.7, 6.488, 9.382], [3.251, 4.286, 9.244], [5.396, 2.488, 12.163], [8.646, 0.603, 7.49], [3.615, 3.794, 10.743], [1.56, 3.396, 7.084], [2.054, 3.38, 8.629], [3.233, 7.31, 9.441], [7.274, 3.741, 13.488], [0.779, 7.514, 11.017], [3.367, 0.074, 12.942], [1.9, 8.068, 9.944], [7.62, 7.162, 7.796], [9.89, 1.242, 5.254], [4.726, 0.668, 8.58], [5.07, 9.058, 10.808], [9.318, 5.276, 14.023], [8.622, 8.436, 7.793], [10.1, 10.256, 10.894], [5.647, 7.681, 14.238], [4.157, 1.552, 9.817], [1.742, 3.514, 17.222], [9.582, 4.357, 9.036], [0.354, 4.46, 6.805], [0.013, 8.838, 11.549], [4.675, 0.869, 5.32], [4.265, 4.461, 6.489], [8.583, 10.49, 11.506], [3.661, 10.243, 5.925], [2.748, 5.787, 9.44], [8.454, 5.859, 7.212], [1.363, 6.826, 12.332], [5.608, 1.663, 7.657], [3.072, 1.562, 12.276], [6.298, 7.531, 6.909], [10.114, 5.293, 19.092], [6.515, 1.694, 22.743], [4.672, 8.762, 18.987], [5.077, 1.693, 21.218], [9.433, 9.176, 15.526], [10.333, 5.188, 21.213], [6.19, 10.442, 20.931], [8.96, 5.187, 22.682], [3.664, 6.948, 20.738], [10.327, 1.692, 21.215], [9.434, 0.178, 16.981], [5.075, 8.694, 21.223], [3.662, 10.446, 20.735], [7.663, 10.441, 22.316], [8.922, 3.432, 20.73], [3.614, 6.907, 18.47], [7.665, 6.94, 22.316], [7.666, 3.437, 22.314], [2.011, 2.949, 14.182], [1.909, 10.234, 13.571], [3.704, 8.698, 22.695], [1.014, 5.498, 17.602], [9.814, 6.32, 16.811], [8.916, 6.942, 20.731], [3.587, 0.165, 18.588], [8.465, 0.05, 18.72], [1.263, 8.693, 22.743], [6.608, 3.855, 17.104], [2.413, 6.942, 22.32], [8.493, 3.34, 18.602], [6.198, 3.441, 20.922], [4.097, 3.402, 16.792], [9.963, 1.603, 19.154], [0.562, 1.663, 17.396], [0.949, 3.44, 20.922], [6.521, 5.188, 22.743], [0.713, 1.538, 13.411], [2.196, 1.814, 18.853], [3.117, 5.862, 16.756], [2.414, 3.44, 22.317], [0.691, 8.771, 16.292], [1.713, 7.376, 18.285], [0.942, 6.942, 20.93], [7.393, 8.756, 18.823], [0.94, 10.443, 20.929], [8.853, 7.093, 18.458], [2.41, 10.444, 22.319], [8.956, 8.692, 22.686], [8.07, 8.108, 16.559], [6.147, 8.655, 17.196], [3.706, 1.693, 22.692], [3.671, 3.439, 20.734], [4.043, 6.948, 15.158], [6.19, 6.943, 20.932], [1.269, 5.19, 22.743], [10.327, 8.693, 21.215], [5.082, 5.19, 21.219], [1.152, 0.973, 15.609], [4.666, 1.874, 19.075], [10.08, 8.678, 18.947], [8.912, 10.443, 20.729], [4.952, 5.038, 18.994], [7.426, 1.695, 18.703], [6.516, 8.692, 22.746], [3.802, 0.589, 16.637], [2.469, 7.896, 14.52], [1.263, 1.696, 22.744], [5.692, 6.529, 17.125], [2.417, 9.818, 15.664], [9.639, 0.222, 14.011], [3.709, 5.191, 22.688], [8.956, 1.687, 22.688], [9.082, 6.701, 13.484], [1.805, 10.056, 17.944], [6.201, 10.349, 16.363], [5.534, 3.106, 16.27], [7.574, 5.413, 18.72], [0.912, 8.74, 17.935], [1.198, 7.462, 13.69], [3.981, 8.376, 16.654], [10.168, 5.966, 15.23], [4.256, 10.445, 14.289], [10.164, 7.503, 14.311], [5.551, 2.264, 14.971], [2.488, 5.039, 19.088], [7.786, 9.209, 13.885], [5.045, 0.621, 15.556], [3.314, 3.344, 18.639], [1.087, 5.252, 15.44], [9.696, 3.131, 17.11], [2.648, 4.124, 15.401]]}, "structure_after_r2SCAN": {"cell_angstrom": [10.5, 10.5, 28.0], "elements": "Si O O Si Si Si Si O O Si Si O Si O O O O O O Si O O Si O O O O Si O Si O Si O O O O O O Si O O O Si O Si O Si Si O Si O Si Si O O Si O O O O O O O Si O Si O O O O O O O O O Hf Hf Hf O O O Hf O Hf O Hf O Hf Hf Hf O O O Hf O O Hf Hf O O Hf Hf O O O Hf O O Hf O O Hf O O O O O Hf Hf O O Hf O O Hf O O Hf Hf O O O O O O O O O O O Hf O O O Be O O Be O Be Be O Be O O O O O Be Ta O O Ta", "tags": "0001100000110101011101100110010111110111010011111000110111100100101010101212122222122221221121121121212111221112112121221122122221112112112111221111111111111111111", "positions_angstrom": [[0.76, 0.581, 5.948], [4.452, 4.374, 8.114], [8.65, 3.185, 6.837], [4.121, 2.461, 11.144], [8.956, 5.615, 9.978], [4.683, 7.5, 6.647], [5.706, 1.906, 6.04], [0.191, 9.733, 6.654], [2.17, 0.05, 5.295], [8.631, 1.666, 6.248], [6.867, 8.285, 13.018], [4.447, 7.612, 10.421], [9.533, 9.768, 7.797], [9.778, 3.062, 13.006], [4.379, 6.017, 6.034], [8.651, 4.872, 11.378], [1.183, 1.844, 6.873], [0.559, 1.099, 11.327], [7.858, 7.164, 12.55], [8.35, 0.309, 12.889], [5.341, 3.475, 5.775], [5.438, 9.932, 9.396], [6.342, 2.662, 13.351], [3.704, 10.429, 7.55], [3.813, 7.754, 8.003], [3.795, 9.822, 11.507], [10.143, 6.709, 10.119], [9.352, 4.511, 7.44], [2.787, 3.875, 6.137], [8.786, 4.313, 12.899], [4.206, 8.718, 5.657], [6.164, 5.527, 17.58], [10.198, 10.09, 9.216], [3.97, 5.347, 14.142], [7.228, 1.349, 13.224], [6.241, 9.03, 11.737], [7.197, 1.58, 5.497], [7.647, 6.5, 9.354], [3.221, 4.343, 9.199], [5.464, 2.658, 11.999], [8.646, 0.603, 7.49], [3.625, 3.909, 10.693], [1.56, 3.396, 7.084], [2.054, 3.38, 8.629], [3.196, 7.336, 9.416], [7.278, 3.956, 13.421], [0.736, 7.618, 10.896], [3.35, 0.195, 12.758], [1.877, 8.148, 9.843], [7.62, 7.162, 7.796], [9.89, 1.242, 5.254], [4.726, 0.668, 8.58], [5.011, 9.096, 10.728], [9.31, 5.512, 13.869], [8.622, 8.436, 7.793], [10.166, 10.388, 10.792], [5.802, 7.931, 14.171], [4.179, 1.599, 9.78], [1.71, 3.879, 16.923], [9.582, 4.357, 9.036], [0.354, 4.46, 6.805], [0.036, 8.968, 11.478], [4.675, 0.869, 5.32], [4.265, 4.461, 6.489], [8.63, 10.681, 11.322], [3.661, 10.243, 5.925], [2.67, 5.829, 9.365], [8.454, 5.859, 7.212], [1.31, 6.879, 12.186], [5.608, 1.663, 7.657], [3.106, 1.711, 12.173], [6.298, 7.531, 6.909], [10.096, 5.625, 18.77], [6.481, 2.074, 22.412], [4.655, 9.128, 18.676], [5.043, 2.073, 20.886], [9.461, 9.432, 15.268], [10.299, 5.568, 20.882], [6.156, 10.822, 20.599], [8.926, 5.567, 22.35], [3.63, 7.328, 20.407], [10.293, 2.073, 20.883], [9.453, 0.491, 16.677], [5.041, 9.074, 20.892], [3.628, 10.826, 20.404], [7.629, 10.822, 21.984], [8.888, 3.813, 20.399], [3.61, 7.266, 18.171], [7.631, 7.321, 21.984], [7.632, 3.818, 21.982], [2.014, 3.311, 13.872], [1.888, 10.411, 13.39], [3.67, 9.078, 22.364], [1.024, 5.867, 17.304], [9.809, 6.658, 16.528], [8.881, 7.323, 20.4], [3.557, 0.533, 18.296], [8.422, 0.418, 18.383], [1.229, 9.073, 22.411], [6.573, 4.184, 16.782], [2.379, 7.323, 21.989], [8.492, 3.702, 18.247], [6.164, 3.821, 20.591], [4.063, 3.709, 16.49], [9.928, 1.984, 18.82], [0.54, 2.004, 17.074], [0.915, 3.821, 20.591], [6.487, 5.569, 22.412], [0.791, 1.788, 13.218], [2.162, 2.169, 18.538], [3.128, 6.176, 16.474], [2.38, 3.821, 21.985], [0.724, 9.056, 16.019], [1.716, 7.731, 17.998], [0.908, 7.323, 20.598], [7.369, 9.119, 18.522], [0.906, 10.824, 20.598], [8.828, 7.449, 18.155], [2.376, 10.824, 21.988], [8.922, 9.073, 22.354], [8.071, 8.408, 16.304], [6.136, 8.968, 16.881], [3.672, 2.073, 22.36], [3.637, 3.819, 20.403], [4.093, 7.208, 14.9], [6.156, 7.324, 20.601], [1.235, 5.57, 22.411], [10.293, 9.074, 20.884], [5.048, 5.57, 20.887], [1.227, 1.303, 15.332], [4.638, 2.25, 18.757], [10.072, 9.028, 18.634], [8.878, 10.824, 20.397], [4.933, 5.384, 18.667], [7.405, 2.07, 18.355], [6.482, 9.072, 22.414], [3.834, 0.877, 16.36], [2.521, 8.127, 14.233], [1.229, 2.076, 22.413], [5.662, 6.85, 16.792], [2.445, 10.06, 15.435], [9.704, 0.454, 13.793], [3.675, 5.572, 22.356], [8.922, 2.068, 22.357], [9.143, 6.913, 13.229], [1.793, 10.397, 17.651], [6.255, 10.659, 16.078], [5.5, 3.375, 16.015], [7.549, 5.77, 18.381], [0.906, 9.081, 17.654], [1.225, 7.63, 13.5], [3.965, 8.678, 16.371], [10.17, 6.276, 14.991], [4.286, 10.592, 14.066], [10.186, 7.743, 14.076], [5.521, 2.469, 14.76], [2.464, 5.403, 18.8], [7.856, 9.446, 13.68], [5.057, 0.877, 15.293], [3.275, 3.708, 18.33], [1.116, 5.632, 15.148], [9.663, 3.448, 16.739], [2.647, 4.459, 15.109]]}, "run_times": ["melt and quench of 2 cells with the learned potential PET-MAD, 64 runs (163 atoms): 3,108 to 7,064 s each on 4 vCPUs (AMD EPYC).", "r²SCAN relaxation, 128 runs (163 atoms): 104 to 1,560 s each on 16 vCPUs (AMD EPYC, Intel Xeon).", "HSE06 single point, 4 runs (163 atoms): 369 to 661 s each on 16 vCPUs (AMD EPYC, Intel Xeon)."]}